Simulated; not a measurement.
{"formula": "Cu2MgGeTe4", "space_group": "I-42m", "property": "point defect", "of": {"defect": "Mg vacancy"}, "method": {"name": "r²SCAN+rVV10 supercell at one k-point, searched from several starting structures in PBEsol, corrected for its size, and set against HSE06's band edges", "program": "VASP 6.6.1, with our DFT code for the band edges and the permittivity, and pydefect 0.10.1 for the correction", "known_error": "This sort of defect wasn't checked systematically, but donors' levels deeper than 0.1 eV were 0.4 eV from measured ones on average, and anion vacancies' 0.6 eV; formation energies were 0.5 eV off for Schottky and Frenkel pairs, nearly all in halides, and a like calculation of neutral oxygen vacancies was 0.8 eV off."}, "notes": ["At a charge of 0 or above, the vacancy's holes can bond the anions around it in many ways. So further starting structures brought those anions together, or moved one towards the empty site. The most promising new structures, if any, were also relaxed in r²SCAN+rVV10, and count where it finds them clearly lower. A still lower one isn't ruled out.", "The remaining notes are on the crystal's structure and ground state.", "The ground state's two gaps alone don't show whether spin–orbit coupling has inverted the bands.", "r²SCAN+rVV10 puts Cu's and Ag's filled d levels too high, so such a compound's gap is typically 0.6 to 1.1 eV too narrow, and can close.", "With spin–orbit coupling a gap in r²SCAN+rVV10 is usually too narrow, unless the bands are inverted, so it needn't be nearer the real one than the gap without."], "caution": "Some of these results are doubtful; see the notes after them.", "structure": {"cell": {"a": 6.142, "c": 11.887}, "sites": [["Cu", "4d", 0, 0.5, 0.25], ["Mg", "2a", 0, 0, 0], ["Ge", "2b", 0, 0, 0.5], ["Te", "8i", 0.2379, 0.2379, 0.3636]], "relaxed_in": "r²SCAN+rVV10", "starting_structure": "a calculated one from the Alexandria database"}, "values": {"host_band_gap_eV": 0.88, "stable_charges": [0, -1, -2], "further_charges_may_be_stable": true, "transition_levels": [{"charges": "0/-1", "above_valence_band_eV": 0.05, "below_conduction_band_eV": 0.83, "kind": "shallow acceptor"}, {"charges": "-1/-2", "above_valence_band_eV": 0.18, "below_conduction_band_eV": 0.7, "kind": "shallow acceptor"}], "formation_energy_with_fermi_level_at_valence_band_top_eV": {"0": 1.34, "-1": 1.38, "-2": 1.56}, "formation_energy_with_fermi_level_in_mid_gap_eV": 0.68, "growth_for_these_energies": {"favours_the_defect": "most", "chemical_potentials_from_elements_at_0_K_eV": {"Mg": -1.97}, "in_equilibrium_with": ["the phases into which the crystal would decompose, in its place", "solid MgTe from the Materials Project", "solid MgTe₂ from the Materials Project"]}, "opposite_growth": {"chemical_potentials_from_elements_at_0_K_eV": {"Mg": -1.92}, "in_equilibrium_with": ["the phases into which the crystal would decompose, in its place", "elemental Ge", "solid GeTe from Alexandria", "solid MgTe from the Materials Project"], "adds_to_formation_energy_eV": 0.05}}, "ground_state": {"method": "r²SCAN+rVV10", "program": "our DFT code", "energy_above_hull_meV_per_atom": 31, "magnetic_order": "none"}, "notes_on_the_results": {"notes": ["Charges from +2 to −2 were calculated, in a supercell of 48 atoms whose images lie 11.4 Å apart. There, at one mean-value k-point, away from Γ, VASP relaxed ten defect structures with PBEsol, and then, with r²SCAN+rVV10, the best at each charge that the defect held. A relaxation stops, often at its first step in the second functional, once it is predicted to gain under 4 meV more in the first or 8 meV in the second, and that gain is counted. One that runs out of steps may have up to 50 meV left. The size correction (after Kumagai and Oba) uses a static permittivity of 11.1 to 12.3 by axis, from our DFT code's perturbation theory with r²SCAN. That functional gives this crystal a direct gap of only 0.43 eV, so the permittivity is a rough one, from a coarse k-mesh that avoids the points of high symmetry.", "Aligned by the mean electrostatic potential, HSE06's valence-band top lies 0.41 eV below r²SCAN+rVV10's, and its conduction-band bottom 0.10 eV above r²SCAN+rVV10's, whose gap is 0.36 eV with the supercell's settings. These values leave out spin–orbit coupling, which narrows the ground state's gap by 0.15 eV. Unless it is said below, a deep level stays put while those edges move, so its depth changes by that edge's shift.", "The level (0/−1) is shallow: no deeper state of its hole was found by a search that began in PBEsol, and a hydrogen-like model with a calculated band mass of 0.45 free-electron masses binds it by roughly 0.046 eV. The level (−1/−2) is shallow: no deeper state of its hole was found by a search that began in PBEsol, and a hydrogen-like model with a calculated band mass of 0.45 free-electron masses binds it by roughly 0.18 eV.", "At a charge of −2, its 4 nearest Te (at first 2.79 Å away) move about 0.25 Å inwards.", "These energies put the crystal 31 meV per atom above its competing phases of other formulas, so it is taken as level with them, which narrows the chemical potentials' range or fixes them.", "With the Fermi level at the conduction-band bottom, Cu on Mg's site and a distant vacancy of Cu together cost 0.6 eV less, so there this vacancy may turn into such a pair.", "With the Fermi level less than 0.10 eV below the conduction-band bottom its energy is below zero, so it would form until it had pushed the Fermi level back."]}, "run_times": {"this_property": ["Our DFT code, r²SCAN single point, 2 runs (8 atoms): 12 s (75 k-points) and 17 s (200 k-points) on 4 vCPUs (Intel Xeon 6975P-C).", "Our DFT code, r²SCAN single point with band energies, 3 runs (8 atoms): from 18 s (75 k-points, bands at 4 k-points) to 72 s (5×5×5 k-mesh, bands at 70 k-points) on 4 vCPUs, summing to 1.9 min.", "Our DFT code, HSE06 single point with band energies (8 atoms, 75 k-points, bands at 2 k-points): 58 s on 16 vCPUs (AMD EPYC).", "Our DFT code, HSE06 single point (8 atoms, 75 k-points): 30 s on 16 vCPUs (AMD EPYC).", "Our DFT code, r²SCAN DFPT permittivity and Born charges with their ground state (8 atoms, 32 k-points): 7.1 min on 4 vCPUs (Intel Xeon 6975P-C).", "Our DFT code, r²SCAN DFPT Γ-point phonons with their ground state (8 atoms, 32 k-points): 16 min on 4 vCPUs (AMD EPYC 9R45).", "pydefect, finite-size charge corrections, 5 runs: 2 to 3 s each on 4 vCPUs (AMD EPYC), summing to 13 s.", "Its runs, timed or not, include those on the perfect crystal, and any on an element, but not those behind its hull of competing phases."]}}